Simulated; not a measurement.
{"film": "amorphous InGaZnO₄ of low density (4.75 g/cm³)", "defect": "one H in an oxygen vacancy", "method": "Plane-wave PAW DFT in VASP 6.6.1, with the potentials In_d, Ga_d_GW, Zn, O and H, at 450 eV, in a periodic amorphous cell of about 72 metal atoms, made self-consistent at the one k-point (¼, ¼, ¼). Each run begins with a rough one in PBEsol, which in a charged cell gives a BRMIX warning, as it starts from neutral atoms. Every run is a single point at a structure that r²SCAN relaxed in our DFT code, in a cell that a learned potential had quenched. A defect's structure is a minimum from a search about one site. It needn't be the lowest there, nor its charge the stable one. The cell has one defect for about 100 O, and a uniform background cancels any charge. Its O are matched to the perfect film's by the least movement, which also names any vacant site, and a distance from the defect is from the nearest of that site and its H. r²SCAN and LAK are meta-GGAs, and HSE06 is a screened hybrid. A hyperfine coupling, as ESR or ENDOR sees it, is between the cell's one unpaired electron and a nucleus, with the atoms at rest, scalar relativity and no spin–orbit coupling. It has an isotropic (Fermi contact) part and a dipolar one, and its principal values include both. The core's polarisation is included for O, and left out for the metals. The nuclear g-factors are 5.586 for ¹H, −0.758 for ¹⁷O, 1.231 for ¹¹⁵In, 1.344 for ⁶⁹Ga and 0.350 for ⁶⁷Zn, from PySCF's table. An atom's spin is that within its own sphere, so the atoms' spins add up to less than one, and H's small sphere holds only about 37% of a neutral H atom's. The spread is the share of the atoms over which the spin lies, by the participation ratio of their spins' sizes. The pattern's standard deviation is that in field of all the ESR lines together, resolved splittings included, from the couplings of all the cell's In, Ga and H, taken as those isotopes, over all directions, at a g of 2 and in a much greater field. It isn't one line's width, and where one nucleus gives most of it, ESR may see separate lines. In, Ga and Zn count as bonded to O within 2.65, 2.35 and 2.5 Å, and to H within 2.45, 2.2 and 2.25, and H to O within 1.3.", "film's_making": "The film is modelled by 8 cubic, periodic and stoichiometric cells of 168 atoms, with no surface and no hydrogen of their own. A learned potential cooled each from a melt, at 10 K/ps from 1,900 to 700 K, in a swollen box that it then released, which left it less dense, with wider voids. r²SCAN relaxed the cells to zero pressure, though a cube keeps a shear stress of about 1 GPa, and aged them: it put a vacancy (neutral, and +2) or a proton at each O, or a hydride beside each metal atom, relaxed, undid that and relaxed again, and kept any form that was over 0.04 eV lower with no O–O or metal–metal bond. A wider search can still find lower ones. A sputtered or ALD film isn't made so, and its structure may differ.", "known_errors": "Such a form is almost never the stable one, and many sites have none. Of about 2,100, 99% lay over the mean of the two neighbouring charges in HSE06, and a neutral H atom by 1.7 to 3.2 eV. In eight small radicals in r²SCAN, each element's largest principal values were on average within 3% of those of PySCF with all electrons. In another, whose spin lies in a p orbital of O, r²SCAN's isotropic part there was 50% too large, and HSE06's 4%. At a Zn with spin in its d shell, the core's term that is left out can exceed the isotropic coupling. In six defects' cells in r²SCAN, four k-points moved the largest isotropic coupling by at most 3%, though in three the gap closed, so a larger cell, which wasn't tried, might not hold the electron so. LAK's and HSE06's values are at r²SCAN's structure, and would differ at their own. No second code has repeated a film.", "lab_check": "Against the largest principal values at ten nuclei, of interstitial Zn in ZnSe, H in CaF₂, muonium in MgO and the radicals ZnH, GaO and InO, HSE06's median miss was 5%, with eight within 30%, which passes our bars of 15% and three quarters. r²SCAN's was 5%, and LAK's 6%. But the only Ga and In among them, in GaO and InO, were 46 and 68% too small in HSE06, 30 and 44% in r²SCAN, and 10 and 12% in LAK. We found no measured coupling of a vacancy, or in a film.", "series": "Hyperfine couplings: single H atoms in oxygen vacancies in amorphous InGaZnO₄ of low density (4.75 g/cm³)", "cell": {"name": "cell 7, site 149", "atoms_with_no_defect": "In24 Ga24 Zn24 O96", "side_Å": 13.74, "film's_density_g/cm³": 4.75}, "charge": "0", "hydrogen_is": "H on metal", "metals_about_the_vacant_site_in_the_perfect_film": "InGaZn", "atoms_within_4_Å_of_the_defect_or_described_below,_by_their_numbers_in_this_cell,_xyz_in_Å": "the vacant site: 0.05 -0.61 0.25; H 167: 0.00 0.00 0.00; Ga 28: 0.29 1.59 -0.18; In 15: -0.26 -1.97 -0.90; Zn 57: -0.36 -1.33 2.02; O 121: 0.17 0.38 2.67; O 98: 0.22 2.04 -1.96; O 88: 1.90 2.16 0.45; O 142: -0.99 2.79 0.37; O 155: 0.30 -1.19 -2.75; O 117: -2.29 -1.75 2.27; O 128: 0.09 -4.02 -0.36; O 160: 0.28 -3.00 2.86; In 19: 1.92 1.65 2.56; O 104: -1.84 -2.52 -2.23; In 13: 0.34 0.96 -3.65; Zn 67: -1.33 3.15 -1.69; Zn 53: 3.65 1.43 0.12; O 106: -1.74 0.30 -3.54; Zn 66: 0.31 -5.15 -2.01", "electrons": "one more than O²⁻, OH⁻, H⁻ and H₂ need", "spin's_spread": {"r²SCAN": 0.043, "LAK": 0.042, "HSE06": 0.036}, "atom_with_the_most_spin_in_its_sphere": {"r²SCAN": "In 15", "LAK": "In 15", "HSE06": "In 15"}, "nuclei,_which_are_any_H_and_the_atoms_with_the_most_spin_or_contact_density": [{"nucleus": "¹H of atom 167", "neighbours_(and_how_many_O_each_metal_has)": "Ga at 1.62 Å (3 O), In at 2.19 Å (3 O); nearest O at 2.70 and 2.83 Å", "spin_in_s,_p_and_d": {"r²SCAN": "0.029 0.005 0.000", "LAK": "0.025 0.005 0.000", "HSE06": "0.027 0.005 0.000"}, "isotropic_coupling_MHz": {"r²SCAN": 114, "LAK": 99, "HSE06": 103}, "principal_values_MHz": {"r²SCAN": [104, 104, 133], "LAK": [89, 89, 120], "HSE06": [92, 93, 124]}}, {"nucleus": "¹¹⁵In of atom 15", "neighbours": "O at 2.08, 2.13 and 2.15 Å; H at 2.19 Å; nearest metal Zn at 3.00 Å", "from_the_defect_Å": 1.81, "in_the_perfect_film": "O at 2.02, 2.03, 2.07 and 2.09 Å; nearest metal Ga at 3.07 Å", "moved_from_there_Å": 0.28, "spin_in_s,_p_and_d": {"r²SCAN": "0.137 0.067 0.001", "LAK": "0.145 0.073 -0.003", "HSE06": "0.163 0.068 0.004"}, "isotropic_coupling_MHz": {"r²SCAN": 4393, "LAK": 4501, "HSE06": 4700}, "principal_values_MHz": {"r²SCAN": [4320, 4331, 4527], "LAK": [4420, 4435, 4648], "HSE06": [4619, 4632, 4847]}}, {"nucleus": "¹⁷O of atom 128", "neighbours_(and_how_many_O_each_metal_has)": "Zn at 1.96 Å (4 O), Zn at 2.01 Å (4 O), Zn at 2.09 Å (4 O), In at 2.15 Å (3 O)", "from_the_defect_Å": 3.47, "in_the_perfect_film": "Zn at 1.98 Å (4 O), Zn at 2.04 Å (4 O), In at 2.07 Å (4 O), Zn at 2.15 Å (4 O)", "moved_from_there_Å": 0.07, "spin_in_s,_p_and_d": {"r²SCAN": "0.010 0.088 0.000", "LAK": "0.010 0.092 0.000", "HSE06": "0.011 0.088 0.000"}, "isotropic_coupling_MHz": {"r²SCAN": -91, "LAK": -92, "HSE06": -92}, "principal_values_MHz": {"r²SCAN": [-73, -74, -125], "LAK": [-76, -76, -124], "HSE06": [-74, -74, -127]}}, {"nucleus": "⁶⁹Ga of atom 28", "neighbours": "O at 1.82, 1.84 and 1.84 Å; H at 1.62 Å; nearest metal Zn at 2.71 Å", "from_the_defect_Å": 1.62, "in_the_perfect_film": "O at 1.83, 1.84, 1.85 and 1.86 Å; nearest metal Zn at 2.73 Å", "moved_from_there_Å": 0.4, "spin_in_s,_p_and_d": {"r²SCAN": "0.030 0.049 0.007", "LAK": "0.033 0.051 0.006", "HSE06": "0.032 0.051 0.007"}, "isotropic_coupling_MHz": {"r²SCAN": 573, "LAK": 591, "HSE06": 597}, "principal_values_MHz": {"r²SCAN": [539, 540, 640], "LAK": [557, 558, 659], "HSE06": [562, 563, 665]}}, {"nucleus": "⁶⁷Zn of atom 57", "neighbours": "O at 1.91, 1.97 and 1.99 Å; nearest metal In at 3.00 Å", "from_the_defect_Å": 1.96, "in_the_perfect_film": "O at 1.92, 1.96, 1.99 and 2.04 Å; nearest metal In at 3.04 Å", "moved_from_there_Å": 0.12, "spin_in_s,_p_and_d": {"r²SCAN": "0.018 0.025 0.009", "LAK": "0.017 0.025 0.010", "HSE06": "0.019 0.025 0.008"}, "isotropic_coupling_MHz": {"r²SCAN": 79.4, "LAK": 71.8, "HSE06": 80.2}, "principal_values_MHz": {"r²SCAN": [73.0, 74.9, 90.3], "LAK": [64.7, 66.9, 83.8], "HSE06": [74.0, 75.7, 91.1]}}, {"nucleus": "¹⁷O of atom 160", "neighbours_(and_how_many_O_each_metal_has)": "Zn at 1.97 Å (3 O), Zn at 2.04 Å (4 O), In at 2.20 Å (6 O), In at 2.25 Å (6 O)", "from_the_defect_Å": 3.54, "in_the_perfect_film": "Zn at 1.99 Å (4 O), Zn at 2.02 Å (4 O), In at 2.19 Å (6 O), In at 2.24 Å (6 O)", "moved_from_there_Å": 0.04, "spin_in_s,_p_and_d": {"r²SCAN": "0.002 0.022 0.000", "LAK": "0.002 0.024 0.000", "HSE06": "0.002 0.020 0.000"}, "isotropic_coupling_MHz": {"r²SCAN": -19.1, "LAK": -19.9, "HSE06": -17.9}, "principal_values_MHz": {"r²SCAN": [-14.7, -14.7, -27.8], "LAK": [-15.3, -15.4, -28.9], "HSE06": [-13.7, -13.8, -26.1]}}, {"nucleus": "⁶⁷Zn of atom 66", "neighbours": "O at 1.96, 2.01, 2.02 and 2.03 Å; nearest metal Zn at 2.80 Å", "from_the_defect_Å": 5.07, "in_the_perfect_film": "O at 1.96, 2.00, 2.02 and 2.04 Å; nearest metal Zn at 2.77 Å", "moved_from_there_Å": 0.02, "spin_in_s,_p_and_d": {"r²SCAN": "0.002 0.002 0.002", "LAK": "0.002 0.002 0.002", "HSE06": "0.002 0.002 0.002"}, "isotropic_coupling_MHz": {"r²SCAN": 10.6, "LAK": 9.1, "HSE06": 8.6}, "principal_values_MHz": {"r²SCAN": [9.7, 10.1, 12.1], "LAK": [8.2, 8.5, 10.6], "HSE06": [7.9, 8.0, 9.9]}}], "ESR_pattern's_standard_deviation_mT": {"whole": {"r²SCAN": 451.5, "LAK": 462.6, "HSE06": 483.0}, "without_the_nucleus_that_adds_most": {"r²SCAN": 23.8, "LAK": 24.2, "HSE06": 24.4}}, "run_times": ["r²SCAN single point with spin, and hyperfine couplings, in VASP (168 atoms): 2,089 s on 16 vCPUs (Intel Xeon).", "LAK single point with spin, and hyperfine couplings, in VASP (168 atoms): 2,075 s on 16 vCPUs (Intel Xeon).", "HSE06 single point with spin, and hyperfine couplings, in VASP (168 atoms): 2,883 s on 32 vCPUs (AMD EPYC)."]}